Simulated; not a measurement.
{"formula": "MgAg6In2", "space_group": "P4_2/mnm", "property": "relaxed structure and formation energy", "method": {"name": "r²SCAN", "program": "dft", "known_error": "On alloys and other crystals with few anions or none in our tests, it missed measured formation enthalpies by 0.05 eV per atom and volumes by 1.5% on average. Its competing phases and elements may have used any of our builds. Put on one zero, their energies agreed within 0.13 meV per atom in nine of ten, but about one magnetic run in fifty ended in another state."}, "notes": ["A learned potential took the relaxation's first steps, and DFT finished it. No distortion of lower symmetry was looked for, except any that an order of spins or orbitals brings, so the crystal may be unstable against one.", "The hull is built from a list of measured and predicted phases of these elements, in the same method. Most of those were relaxed by a learned potential and then loosely by DFT, which in a few left the potential's cell as it was.", "In our tests the cohesive energies of 22 transition metals missed by 0.4 eV per atom on average, and a compound carries its elements' errors in proportion.", "The states at the Fermi level are averaged over about 0.1 eV.", "A label such as Ag1 counts that element's sites, in the structure's order.", "The formation energy is relative to hcp Mg, fcc Ag and tetragonal In.", "Our list of phases has no other structure of this formula, so none was compared."], "structure": {"cell": {"a": 8.741, "c": 4.343}, "sites": [["Mg", "2a", 0, 0, 0], ["Ag", "4f", 0.3433, 0.3433, 0], ["Ag", "8i", 0.0088, 0.3338, 0], ["In", "4g", 0.3201, 0.6799, 0]], "relaxed_in": "r²SCAN", "before_relaxation": {"source": "a calculated one from the Alexandria database", "space_group": "P4_2/mnm", "cell": {"a": 8.902, "c": 4.313}, "sites": [["Mg", "2a", 0, 0, 0], ["Ag", "4f", 0.3445, 0.3445, 0], ["Ag", "8i", 0.0071, 0.3336, 0], ["In", "4g", 0.3205, 0.6795, 0]]}}, "values": {"formation_energy_eV_per_atom": -0.083, "energy_above_hull_meV_per_atom": 15, "cohesive_energy_eV_per_atom": 2.72, "band_gap_eV": 0.0, "states_at_fermi_level_per_eV_per_atom": 0.27, "unenhanced_sommerfeld_coefficient_mJ_per_K2_per_mol_of_atoms": 0.64, "density_g_per_cm3": 9.02, "volume_Å3_per_atom": 18.44, "magnetic_order": "none", "dimensions_of_bonding": 3, "is_polar": false, "nearest_neighbours_Å": {"Ag–In": 2.88, "Mg–Ag": 2.91}, "neighbours": {"Mg": "8 Ag (4 at 2.91 and 4 at 2.92 Å) and 4 In at 3.11 Å [cuboctahedron]", "Ag1": "2 Mg at 2.91 Å, 6 Ag (2 at 2.93 and 4 at 3.03 Å) and 4 In (2 at 2.95 and 2 at 2.97 Å) [cuboctahedron]", "Ag2": "3 In (1 at 2.88 and 2 at 2.96 Å), 8 Ag at 2.91 to 3.03 Å and 1 Mg at 2.92 Å [cuboctahedron]", "In": "10 Ag at 2.88 to 2.97 Å and 2 Mg at 3.11 Å [cuboctahedron]"}, "lowest_mixture_of_other_formulas": [{"formula": "Ag3In", "space_group": "Pmmn", "share_of_atoms": 0.556, "formation_energy_eV_per_atom": -0.054, "structure_is_by_analogy": true}, {"formula": "Mg3Ag7In2", "space_group": "I4/mmm", "share_of_atoms": 0.333, "formation_energy_eV_per_atom": -0.15, "structure_is_from": "Alexandria"}, {"formula": "MgAg2In", "space_group": "Fm-3m", "share_of_atoms": 0.111, "formation_energy_eV_per_atom": -0.159, "structure_is_from": "the Materials Project"}], "energy_above_that_mixture_meV_per_atom": 15}, "notes_on_the_results": {"notes": ["The relaxed crystal is itself among the listed phases, one from Alexandria.", "No lower state came from starting with parallel spins."]}, "run_times": {"relaxation_and_ground_state": ["The learned potential PET-MAD, first guess at the structure, which DFT may not use (18 atoms): 14 s on 4 vCPUs (AMD EPYC).", "r²SCAN single point, 5 runs (18 atoms): from 14 s (108 k-points, light settings) to 38 s (256 k-points) on 4 vCPUs, summing to 2.4 min.", "r²SCAN relaxation, 2 runs (18 atoms): 16 s (108 k-points, 5 steps) and 23 s (256 k-points, 6 steps) on 16 vCPUs.", "r²SCAN single point with band energies (18 atoms, 160 k-points, bands at 93 k-points): 1.8 min on 4 vCPUs (Intel Xeon Platinum 8259CL).", "Together these used 28 vCPU-minutes."]}}